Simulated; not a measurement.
{"formula": "Zr5Pb3O", "space_group": "P6_3/mcm", "property": "Raman spectrum", "method": {"name": "harmonic modes at Γ, from force constants by perturbation theory in r²SCAN", "program": "The DFT code, with our own scripts for the modes and their symmetries", "known_error": "In our tests on 8 metals, half of 23 measured Raman lines were met within 2.1%, but three were 13 to 15% off."}, "notes": ["The lines' areas aren't calculated.", "The k-points can move a metal's low modes far: in our tests a denser mesh raised one by half in one metal, and made a large imaginary one real in another.", "The vibrations are calculated without spin–orbit coupling, which can shift them with such heavy atoms."], "caution": "Some of these results are doubtful; see the notes after them.", "values": {"lines_allowed_by_symmetry": 10, "strongest_line_cm-1": null, "strongest_line_percent_of_area": null, "strongest_line_efficiency_1e-9_per_cm_per_sr": null, "total_efficiency_1e-9_per_cm_per_sr": null, "lines": [{"frequency_cm-1": 59, "symmetry": "E1g", "kinetic_energy_and_motion": "Zr 56%, Pb 44%"}, {"frequency_cm-1": 63, "symmetry": "E2g", "kinetic_energy_and_motion": "Pb 63%, Zr 37%"}, {"frequency_cm-1": 105, "symmetry": "E1g", "kinetic_energy_and_motion": "Zr 61%, Pb 39%"}, {"frequency_cm-1": 108, "symmetry": "A1g", "kinetic_energy_and_motion": "Pb 90%"}, {"frequency_cm-1": 113, "symmetry": "E2g", "kinetic_energy_and_motion": "Zr 62%, Pb 38%"}, {"frequency_cm-1": 122, "symmetry": "E2g", "kinetic_energy_and_motion": "Pb 64%, Zr 36%"}, {"frequency_cm-1": 151, "symmetry": "A1g", "kinetic_energy_and_motion": "Zr 90%"}, {"frequency_cm-1": 181, "symmetry": "E2g", "kinetic_energy_and_motion": "Zr 80%, Pb 20%"}, {"frequency_cm-1": 193, "symmetry": "E1g", "kinetic_energy_and_motion": "Zr 84%, Pb 16%"}, {"frequency_cm-1": 196, "symmetry": "E2g", "kinetic_energy_and_motion": "Zr 85%, Pb 15%"}], "optical_modes_by_where_symmetry_allows_them": {"Raman": "2A1g + 3E1g + 5E2g", "infrared": "3A2u + 5E1u", "neither Raman nor infrared": "3A2g + B1g + 4B1u + 2B2g + 2B2u + 4E2u"}}, "structure": {"cell": {"a": 8.554, "c": 5.826}, "sites": [["Zr", "4d", "1/3", "2/3", 0], ["Zr", "6g", 0.2262, 0, 0.25], ["Pb", "6g", 0.5989, 0, 0.25], ["O", "2b", 0, 0, 0]], "relaxed_in": "r²SCAN", "starting_structure": "a calculated one from the Open Quantum Materials Database"}, "ground_state": {"method": "r²SCAN", "program": "dft", "energy_above_hull_meV_per_atom": 39, "magnetic_order": "none"}, "notes_on_the_results": {"notes": ["In r²SCAN the crystal has no gap, so any laser would be in resonance.", "A separate calculation of its harmonic spectrum, by frozen waves, found no imaginary mode at its own wavevectors."]}, "run_times": {"this_property": ["r²SCAN DFPT Γ-point phonons with their ground state (18 atoms, 324 k-points): 20 min on 16 vCPUs (AMD EPYC)."]}}